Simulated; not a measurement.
{"formula": "Rb3Mg2NpSe6", "space_group": "C2/m", "property": "relaxed structure and formation energy", "method": {"name": "r²SCAN+rVV10", "program": "dft", "known_error": "On compounds of Pa to Cm in our tests, with or without rVV10, it missed over 50 measured formation enthalpies by 0.07 to 0.08 eV per atom and 147 volumes by 2.2% on average."}, "notes": ["A learned potential took the relaxation's first steps, and DFT finished it. No distortion of lower symmetry was looked for, except any that an order of spins or orbitals brings, so the crystal may be unstable against one.", "The values with spin–orbit coupling rest on a further run, with no atom moved and the spins started along c. All the others leave it out. With Pa to Cm we haven't tested the coupling's effect on the formation energy against measurement, and it can differ much between functionals and between programs.", "The hull is built from a list of measured and predicted phases of these elements, in the same method. Most of those were relaxed by a learned potential and then loosely by DFT, which in a few left the potential's cell as it was.", "In our tests the cohesive energies of Th to Cm missed by up to 1 eV per atom.", "A label such as Rb1 counts that element's sites, in the structure's order.", "The formation energy is relative to bcc Rb, hcp Mg, α-Np and trigonal Se.", "Our list of phases has no other structure of this formula, so none was compared.", "A partly filled 5f shell has several states in r²SCAN, and a calculation can end in one that is up to 0.1 eV per atom above the lowest, with another gap and another ranking of the magnetic orders.", "The moments on neptunium are the spins alone, without the orbital moment, which opposes the spin and is usually as large or larger. The real moments on neptunium, and their order, may be quite different, or they may vanish.", "Neptunium has no stable isotope, so this crystal is radioactive.", "r²SCAN+rVV10 can choose the wrong magnetic order, or give one to a crystal that really has none."], "structure": {"cell": {"a": 7.021, "b": 12.165, "c": 8.244, "beta": 106.45}, "sites": [["Rb", "2a", 0, 0, 0], ["Rb", "4g", 0, 0.3309, 0], ["Mg", "4h", 0, 0.1663, 0.5], ["Np", "2d", 0, 0.5, 0.5], ["Se", "4i", 0.2329, 0, 0.6918], ["Se", "8j", 0.2293, 0.3344, 0.6905]], "relaxed_in": "r²SCAN+rVV10", "before_relaxation": {"source": "a calculated one from the Alexandria database", "space_group": "C2/m", "cell": {"a": 7.14, "b": 12.375, "c": 8.295, "beta": 106.64}, "sites": [["Rb", "2a", 0, 0, 0], ["Rb", "4g", 0, 0.3307, 0], ["Mg", "4h", 0, 0.1661, 0.5], ["Np", "2d", 0, 0.5, 0.5], ["Se", "4i", 0.2333, 0, 0.6888], ["Se", "8j", 0.2277, 0.335, 0.6875]]}}, "values": {"formation_energy_eV_per_atom": -1.433, "energy_above_hull_meV_per_atom": 58, "cohesive_energy_eV_per_atom": 3.7, "band_gap_eV": 0.76, "gap_is_direct": true, "least_direct_gap_eV": 0.76, "density_g_per_cm3": 5.0, "volume_Å3_per_atom": 28.14, "magnetic_order": "antiferromagnetic", "kind_of_order_is_decided_in_this_method": true, "net_moment_μB_per_formula_unit": 0.0, "formation_energy_with_spin_orbit_eV_per_atom": -1.439, "band_gap_with_spin_orbit_eV": 0.72, "dimensions_of_bonding": 3, "is_polar": false, "nearest_neighbours_Å": {"Np–Se": 2.77, "Mg–Se": 2.79, "Rb–Se": 3.38}, "neighbours": {"Rb1": "6 Se (4 at 3.38 and 2 at 3.39 Å)", "Rb2": "6 Se (4 at 3.38 and 2 at 3.39 Å)", "Mg": "6 Se at 2.79 Å [MgSe₆ octahedron, angles 86 to 94°]", "Np": "6 Se at 2.77 Å [NpSe₆ octahedron, angles 87 to 93°]", "Se1": "1 Np at 2.77 Å, 2 Mg at 2.79 Å and 3 Rb at 3.39 Å", "Se2": "1 Np at 2.77 Å, 2 Mg at 2.79 Å and 3 Rb at 3.38 Å"}, "lowest_mixture_of_other_formulas": [{"formula": "Rb2Mg3Se4", "space_group": "Ibam", "share_of_atoms": 0.5, "formation_energy_eV_per_atom": -1.493, "structure_is_by_analogy": true}, {"formula": "Rb2NpSe3", "space_group": "C2/m", "share_of_atoms": 0.315, "formation_energy_eV_per_atom": -1.604, "structure_is_from": "Alexandria"}, {"formula": "RbNp2Se6", "space_group": "Immm", "share_of_atoms": 0.139, "formation_energy_eV_per_atom": -1.401, "structure_is_by_analogy": true}, {"formula": "Rb2Se3", "space_group": "Cmc2_1", "share_of_atoms": 0.046, "formation_energy_eV_per_atom": -0.967, "structure_is_from": "the Materials Project"}], "energy_above_that_mixture_meV_per_atom": 58}, "notes_on_the_results": {"notes": ["Through its 6 Se, Mg shares edges with 3 Mg and 3 Np. Through its 6 Se, Np shares edges with 6 Mg. That count leaves out Rb.", "Its gap is called direct or indirect in the zone of the magnetic cell, which is twice as large as the crystal's primitive cell and folds its bands. r²SCAN puts the filled 5f levels of neptunium too high and the empty ones too low, so the real gap may be much wider than r²SCAN's."]}, "run_times": {"relaxation_and_ground_state": ["The learned potential PET-OMat, first guess at the structure, which DFT may not use (12 atoms): 7 s on 4 vCPUs (AMD EPYC).", "r²SCAN+rVV10 single point, 2 runs (12 atoms): 45 s (4×4×4 k-mesh, light settings) and 2.2 min (30 k-points, spin-polarised) on 4 vCPUs (Intel Xeon).", "r²SCAN+rVV10 single point, 10 runs (spin-polarised): from 32 s (12 atoms, 4×4×4 k-mesh, light settings) to 4.7 min (24 atoms, 72 k-points) on 16 vCPUs (Intel Xeon), summing to 15 min.", "r²SCAN+rVV10 relaxation (12 atoms, 4×4×4 k-mesh, spin-polarised, 5 steps): 2.9 min on 16 vCPUs (Intel Xeon).", "r²SCAN+rVV10 single point with band energies, 3 runs (24 atoms, spin-polarised): from 51 s (24 k-points, bands at 10 k-points) to 2.8 min (72 k-points, bands at 31 k-points) on 16 vCPUs, summing to 5.6 min.", "r²SCAN+rVV10+SOC single point with band energies (24 atoms, 24 k-points, bands at 10 k-points): 11 min on 16 vCPUs (Intel Xeon).", "Together these used 9.3 vCPU-hours."]}}